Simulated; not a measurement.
{"formula": "CaPb3I8", "space_group": "R-3m", "property": "Bader charges", "method": {"name": "r²SCAN+rVV10, with Bader's analysis of the density", "program": "our DFT code", "known_error": "In our tests on over 100 crystals, our DFT code's and VASP's mean charges of an element differed by 0.01 e in the median, and by about 0.3 e at most, in perchlorates, where our DFT code's match a calculation with all the electrons."}, "notes": ["Sites are numbered by element in the order of the structure's list, and are given only where an element's atoms differ by 0.05 e or more.", "A Bader charge is not an oxidation state: in a salt it's usually smaller, and in an alloy it also counts how the atoms share the space.", "Our own script averages the atoms' charges, and gives any maximum of the density on a bond between two like atoms of a non-metal or metalloid to those atoms.", "The values leave out spin–orbit coupling.", "The remaining notes are on the crystal's structure and ground state.", "Without spin–orbit coupling, the gap in r²SCAN+rVV10 of a halide of Tl or Pb is typically about 10% too narrow.", "With spin–orbit coupling a gap in r²SCAN+rVV10 is usually too narrow, so it needn't be nearer the real one than the gap without."], "structure": {"cell": {"a": 4.537, "c": 84.577}, "sites": [["Ca", "3a", 0, 0, 0], ["Pb", "3b", 0, 0, 0.5], ["Pb", "6c", 0, 0, 0.4162], ["I", "6c", 0, 0, 0.0605], ["I", "6c", 0, 0, 0.1443], ["I", "6c", 0, 0, 0.228], ["I", "6c", 0, 0, 0.3128]], "relaxed_in": "r²SCAN+rVV10", "starting_structure": "a calculated one, made by putting other elements into a structure from the Materials Project or the Crystallography Open Database and relaxing it with the learned potential PET-OMat"}, "values": {"mean_charges_e": {"Ca": 1.53, "Pb": 0.99, "I": -0.56}, "charges_of_unlike_sites_e": {"I1": -0.5, "I2": -0.5, "I3": -0.5, "I4": -0.76}, "mean_basin_volumes_Å3": {"Ca": 14.7, "Pb": 26.7, "I": 50.5}}, "ground_state": {"method": "r²SCAN+rVV10", "program": "our DFT code", "energy_above_hull_meV_per_atom": 1, "magnetic_order": "none"}, "run_times": {"this_property": ["Our DFT code, r²SCAN+rVV10 single point with Bader charges (12 atoms, 100 k-points): 59 s on 4 vCPUs (Intel Xeon)."]}}